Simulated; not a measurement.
{"formula": "MgMnGa2", "space_group": "P4/mmm", "property": "optical response and colour of a metal", "method": {"name": "r²SCAN", "program": "dft", "known_error": "In our tests on 21 metals, its reflectance near 633 nm missed the measured one by 4 percentage points in the median, but by 19 to 28 in copper, TiN and AuAl₂, and in an earlier test by 38 in VN."}, "notes": ["The spectrum is that of independent particles, without local fields or spin–orbit coupling. The free electrons' damping isn't calculated, but taken as 0.1 eV. The transitions between bands are smeared by 0.1 eV, and their lifetimes, which would smooth peaks and dips, are left out.", "A reflectance is a flat surface's at normal incidence, and the colour is that of its mirror reflection in daylight. They and ε are means over polarisations. The film is free-standing and has that mean ε, and the sunlight is AM1.5G. The sphere is far smaller than the wavelength, and a value for a range is a mean over photon energy. The dip is the lowest clear local minimum from 390 to 750 nm, and its place is only rough.", "These are the figures of the magnetic order that is given, and can change much with that order. The plasma energy and colour can be far off if the moments are false.", "The lowest plasmon is taken as the first energy at which ε₁ rises through zero with an ε₂ under 2, or under 5 if that zero is sharp. The strongest peak of energy loss can lie far higher. Over 8 eV ε₁ often grazes zero, so the plasmon can be many eV wide, and another zero could have counted. Its energy hasn't been tested against measurement.", "The remaining notes are on the crystal's structure and ground state.", "r²SCAN can give a metal moments that are too large, or that the real one lacks, and can choose the wrong order."], "caution": "The crystal's structure or ground state is in some doubt; see the notes after the results.", "values": {"unscreened_plasma_energy_of_free_electrons_eV": 5.4, "least_unscreened_plasma_energy_over_polarisations_eV": 4.32, "polarisation_of_plasmon_and_onset": "across c", "lowest_plasmon_eV": 14.36, "interband_onset_eV": null, "reflectance_percent": {"450 nm": 60, "550 nm": 62, "633 nm": 65, "650 nm": 65}, "permittivity_at_633_nm": {"ε1": -7.7, "ε2": 29}, "dip_in_reflectance": {"wavelength_nm": 440, "reflectance_percent": 60}, "interband_ε2": {"0.5 eV": 60, "0.75 eV": 46, "1 eV": 51, "1.25 eV": 34, "1.5 eV": 35, "2 eV": 28, "3 eV": 20, "5 eV": 6.5}, "plasmonic_quality_−ε1/ε2_at_633_nm": 0.27, "colour_CIELAB": {"L*": 83, "a*": 1, "b*": 2, "C*": 2}, "sunlight_absorbed_by_an_opaque_piece_percent": 33, "daylight_through_a_10_nm_film_percent": 17, "width_of_hyperbolic_range_eV": 0.0, "absorption_of_a_small_sphere_in_water_um2_per_um3": {"400 to 700 nm": 11, "700 to 1350 nm": 3.8}, "mean_interband_ε2_from_800_to_2500_nm": 43}, "structure": {"cell": {"a": 2.881, "c": 7.814}, "sites": [["Mg", "1a", 0, 0, 0], ["Mn", "1b", 0, 0, 0.5], ["Ga", "2h", 0.5, 0.5, 0.2716]], "relaxed_in": "r²SCAN", "starting_structure": "a calculated one from the Alexandria database"}, "ground_state": {"method": "r²SCAN", "program": "dft", "energy_above_hull_meV_per_atom": 66, "magnetic_order": "antiferromagnetic", "kind_of_order_is_decided_in_this_method": false}, "notes_on_the_results": {"notes": ["The free electrons' plasma energy is 5.40 eV (5.9 across c and 4.3 along c). The plasmon is given for light polarised across c, where the crystal conducts best. That polarisation's ε₁ first rises through zero at 1.35 eV, but with an ε₂ of 31 that is too damped to count as a plasmon. The lowest zero that is sharp, or has little loss, is the plasmon at 14.36 eV.", "For light polarised across c, the ε₂ of the transitions between bands is already over 1 at 0.3 eV, the lowest energy that is looked at, so no onset is given. A clear window, in which it stays under 1 just above the plasmon, is looked for only where the plasmon lies under 5 eV.", "The absorption of a small sphere of it in water has no strong, clear peak between 0.5 and 5 eV, but rises to 59 μm² per μm³ by 5 eV. The sphere's plasmon needs ε₁ near −3.5 and a small ε₂.", "From 0.65 eV to 0.96 eV, ε₁ is negative for one polarisation and positive for another, and that is the widest of several such stretches. But to count as hyperbolic it has to be larger in size than ε₂ in both, and no such range is 0.05 eV wide. Within that stretch it comes nearest at 0.80 eV, where ε is −39 + 44i across c and 21 + 72i along c.", "The remaining notes are on the crystal's structure and ground state.", "The magnetic order is undecided, since the lowest states are too close to rank with confidence."]}, "run_times": {"this_property": ["r²SCAN single point with independent-particle optics (8 atoms, 1,536 k-points, 768-point k-mesh for the optics, 103 bands, k·p interpolation between the k-points, spin-polarised): 71 s on 16 vCPUs (AMD EPYC)."]}}